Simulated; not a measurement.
{"what": "The passage of one Pd atom through monolayer 1H-MoS₂ with one S vacancy in the upper face, at 4% biaxial tension.", "series": ["Metals through monolayer 1H-MoS₂ with one S vacancy in the upper face, at 4% biaxial tension (the metal changes)", "Pd through monolayer 1H-MoS₂ with one S vacancy in the upper face, under biaxial tension (the strain changes)"], "method": "Plane-wave PAW DFT in our DFT code, with a smooth cutoff about 450 eV, Gaussian smearing of 0.01 eV, a dipole correction and a search for lower electronic states at each minimum and top. Structures, and every value that names no other method, are from r²SCAN+rVV10 on Γ alone, at its own lattice constant. The values of HSE06+rVV10, rev-vdW-DF2, RPBE are single points at those structures, and not their own minima or saddles. HSE06's rVV10 has our DFT code's own fitted damping. RPBE has no dispersion. Each value under energies includes the change that r²SCAN+rVV10 gave on a Γ-centred 3×3 k-mesh. The periodic cell is neutral, with one guest, and the sheet free-standing, with no substrate, metal film or field. Energies are static, with no zero-point or thermal terms, and with collinear spin and no spin–orbit coupling.", "search": "The learned potential PET-MAD-S 1.6 proposed the structures: it dropped the atom on up to ten spots of each face (or of one, where they're alike) and put it at 16 random places in the sheet, all within 2.5 Å of the defect's middle, and relaxed 14 ways through, of which 3 had their minima relaxed in DFT. The minima and tops given here were then relaxed in r²SCAN+rVV10, with every atom free and the cell fixed, the tops by a climbing elastic band. The atom was also dropped into the widest channel in r²SCAN+rVV10 itself. The path is the lowest over all those hops, which may be joined through copies by symmetry. Hops that looked far lower than the highest weren't climbed. No path was tried on which the atom stays behind in place of one of the sheet's, so a lower route may exist.", "lab_check": "The barriers are unchecked, as we found no measured one for a metal's passage through a known opening. Against related measurements, mostly on supported sheets or bulk crystals, r²SCAN+rVV10 missed two of our marks. Taking a top under the free atom's energy plus 0.3 eV as passable, it gave 4 of 5 reported outcomes (3 of them inferred with DFT's help), but not the only one that was blocked, Au at bilayer silica. For K on graphene it gave a binding 46% (0.46 eV) stronger, and a height just over 7% lower, than those on graphite, against marks of 25% and 7%. It met our marks on 6 bond lengths in graphene's holes (1.2% off on average; 4 are EXAFS fits of N-doped carbon powders) and on adatoms' sites and magnetism (5 of 6 right, but not Co's site).", "known_errors": "The search can miss a lower path or minimum. A second one, with other random starts and twice the effort, moved 5 of 58 random cases' barriers by over 0.1 eV: one down by 0.4 eV (53%), and four up by 8 to 14%. Another learned potential led DFT to a barrier over 0.1 eV lower in 2 of 27 (by 4 to 5%), and to such a deeper minimum in 1 of 28 (by 7% of its binding). Cells about twice as large moved 10 barriers by 0.05 eV on average (1.5% of their mean, but 45% of the smallest), and their binding energies by up to 7%, though the cases that depend most on the k-mesh weren't among them. In 4 cases VASP, on the same structures, differed by up to 0.02 eV in the barrier (at most 8%) and up to 0.13 eV in the binding energy (29% of that one).", "definitions": "A minimum counts if the guest has pulled none of the sheet's atoms from its place and lies within 3.3 Å of the defect's axis, or else only where no other was found. A landing is the lowest such one that an atom dropped from that side relaxed into, which can lie within the sheet, or at which the proposed paths stopped at over 2.1 Å from the middle on that side, if the way from there has the same top. A barrier is the path's top over that landing, so it leaves out the energy to get away again afterwards. The binding energy is the free atom's and the empty sheet's, less that of the deepest minimum that counts, which needn't lie on the path. A height is over the sheet's middle plane, as that lies about the atom. The solid metal is fcc Pd.", "empty_sheet": {"cell": "Mo27S53", "unstrained_lattice_constant_A": 3.172, "faces_are_alike": false, "widest_straight_channel_radius_to_the_nuclei_A": 1.86, "cell_moment_muB": {"r²SCAN+rVV10": 0.0, "HSE06+rVV10": 0.0, "rev-vdW-DF2": 0.0, "RPBE": 0.0}, "highest_filled_and_lowest_empty_level_from_the_upper_vacuum_eV": {"r²SCAN+rVV10": [-5.86, -5.12], "HSE06+rVV10": [-6.14, -5.01]}, "about": "This is the lowest form that was found from starts near the plain cut. One whose atoms have hopped to other sites could be lower.", "largest_move_as_the_opening_relaxed_A": 0.09}, "free_atom_moment_muB": {"r²SCAN+rVV10": 0.0, "HSE06+rVV10": 0.0, "rev-vdW-DF2": 0.0, "RPBE": 0.0}, "outcome": "On the way from below the atom meets a trap, out of which it has to climb about 3.6 eV in r²SCAN+rVV10, more than the barrier from that side.", "energies": {"barrier_from_above_eV": {"r²SCAN+rVV10": 3.7, "HSE06+rVV10": 3.08, "rev-vdW-DF2": 4.03, "RPBE": 4.08}, "barrier_from_below_eV": {"r²SCAN+rVV10": 1.72, "HSE06+rVV10": 1.04, "rev-vdW-DF2": 2.12, "RPBE": 2.3}, "binding_energy_eV": {"r²SCAN+rVV10": 4.85, "HSE06+rVV10": 4.43, "rev-vdW-DF2": 4.47, "RPBE": 3.53}, "top_over_the_free_atom_eV": {"r²SCAN+rVV10": -1.16, "HSE06+rVV10": -1.35, "rev-vdW-DF2": -0.44, "RPBE": 0.55}, "deepest_minimum_over_the_solid_metal_eV": {"r²SCAN+rVV10": -0.42}, "top_over_the_solid_metal_eV": {"r²SCAN+rVV10": 3.28}, "deepest_minimum_over_an_adatom_on_the_perfect_sheet_eV": {"r²SCAN+rVV10": -1.97, "HSE06+rVV10": -2.05, "rev-vdW-DF2": -1.9, "RPBE": -1.76}, "top_over_an_adatom_on_the_perfect_sheet_eV": {"r²SCAN+rVV10": 1.73, "HSE06+rVV10": 1.03, "rev-vdW-DF2": 2.13, "RPBE": 2.31}}, "agreement": {"barrier_from_above": "The 4 functionals span 1.00 eV (27% of r²SCAN+rVV10's value), and agree on the sign.", "binding_energy": "The 4 functionals span 1.32 eV (27% of r²SCAN+rVV10's value), and agree on the sign.", "top_over_the_free_atom": "The 4 functionals span 1.90 eV (164% of r²SCAN+rVV10's value), and differ in sign."}, "rates": {"about": "log₁₀ of the passages a second of an atom at the upper landing, by Arrhenius's law with an assumed, and not calculated, attempt frequency of 10¹³ per second. It leaves out getting away on the far side, and the atom's leaving by easier ways.", "at_100_C": {"r²SCAN+rVV10": -37.0, "HSE06+rVV10": -28.6, "rev-vdW-DF2": -41.4, "RPBE": -42.1, "spread_in_decades": 13.5}, "at_400_C": {"r²SCAN+rVV10": -14.7, "HSE06+rVV10": -10.1, "rev-vdW-DF2": -17.2, "RPBE": -17.5, "spread_in_decades": 7.5}}, "landing_from_above": {"height_A": 1.75, "nearest_neighbours_A": {"Mo": [2.65, 2.65, 2.65]}, "guest_hirshfeld_moment_muB": 0.0, "guest_bader_charge_e": -0.2, "largest_move_of_a_sheet_atom_A": 0.05, "cell_moment_muB": {"r²SCAN+rVV10": 0.0, "HSE06+rVV10": 0.0, "rev-vdW-DF2": 0.0, "RPBE": 0.0}, "highest_filled_and_lowest_empty_level_from_the_upper_vacuum_eV": {"r²SCAN+rVV10": [-5.74, -4.93], "HSE06+rVV10": [-6.06, -4.85]}}, "landing_from_below": {"height_A": -2.71, "nearest_neighbours_A": {"S": [2.32, 2.32, 2.41], "Mo": [2.68]}, "guest_hirshfeld_moment_muB": 0.0, "guest_bader_charge_e": 0.23, "largest_move_of_a_sheet_atom_A": 0.17, "cell_moment_muB": {"r²SCAN+rVV10": 0.0, "HSE06+rVV10": 0.0, "rev-vdW-DF2": 0.0, "RPBE": 0.0}, "highest_filled_and_lowest_empty_level_from_the_upper_vacuum_eV": {"r²SCAN+rVV10": [-5.82, -5.12], "HSE06+rVV10": [-6.08, -5.12]}}, "top_of_the_path": {"height_A": -1.5, "nearest_neighbours_A": {"S": [2.23, 2.42, 2.45], "Mo": [2.45]}, "guest_hirshfeld_moment_muB": 0.01, "guest_bader_charge_e": 0.09, "sheet_bonds_opened": ["Mo–S from 2.39 to 4.47 Å"], "sheet_bonds_made": ["Mo–S from 4.13 to 2.65 Å", "Mo–S from 4.10 to 2.56 Å"], "largest_move_of_a_sheet_atom_A": 1.5, "cell_moment_muB": {"r²SCAN+rVV10": 0.0, "HSE06+rVV10": 0.0, "rev-vdW-DF2": 0.0, "RPBE": 0.0}, "highest_filled_and_lowest_empty_level_from_the_upper_vacuum_eV": {"r²SCAN+rVV10": [-5.67, -5.18], "HSE06+rVV10": [-6.07, -5.07]}, "energy_of_bending_the_sheet_alone_eV": 3.34}, "path": {"about": "From above to below, in r²SCAN+rVV10, without the finer mesh. Energies count from the landing from above, and the images' include the smearing's entropy.", "steps": [{"minimum_eV": 0.0, "height_A": 1.75, "nearest_neighbours_A": {"Mo": [2.65, 2.65, 2.65]}}, {"hop": "climbed", "top_eV": 3.27, "images_height_A": [1.75, 1.48, 1.1, 0.89, 0.71, 0.08, -0.62, -1.01], "images_eV": [0.0, 0.98, 2.34, 2.13, 2.56, 2.94, 3.29, 3.25], "images_cell_moment_muB": [0.0, 0.0, 2.0, 0.0, 0.0, 0.0, 0.0, 0.0], "its_dips_relaxed": [{"minimum_eV": 2.13, "height_A": 0.9, "nearest_neighbours_A": {"S": [2.26], "Mo": [2.67, 2.8, 2.8]}}]}, {"minimum_eV": 3.25, "height_A": -1.01, "nearest_neighbours_A": {"S": [2.22, 2.29], "Mo": [2.57, 2.73, 2.75]}}, {"hop": "climbed", "top_eV": 3.64, "images_height_A": [-1.01, -1.5, -2.53, -1.29, -1.59, -2.45, -2.71], "images_eV": [3.25, 3.64, 3.05, 2.19, 1.77, 2.33, 1.98], "images_cell_moment_muB": [0.0, 0.0, 0.0, 0.0, 0.0, 0.0, 0.0], "its_dips_relaxed": [{"minimum_eV": 0.0, "height_A": -1.8, "nearest_neighbours_A": {"Mo": [2.65, 2.65, 2.65]}}]}, {"minimum_eV": 1.98, "height_A": -2.71, "nearest_neighbours_A": {"S": [2.32, 2.32, 2.41], "Mo": [2.68]}}], "crosses_this_far_from_the_axis_A": 1.4, "higher_paths_tops_eV": [3.79, 3.8]}, "structures": {"about": "Cartesian positions in Å, from r²SCAN+rVV10, of the guest and of 24 of the sheet's atoms about its way.", "cell": [[14.847, 8.572, 0.0], [-14.847, 8.572, 0.0], [0.0, 0.0, 17.0]], "empty": ["Mo 3.27 -1.89 -0.02", "Mo 1.63 0.94 -0.04", "S 3.23 0.00 1.50", "S 3.29 0.02 -1.54", "Mo 4.94 0.95 0.00", "Mo -1.63 0.94 -0.04", "S 0.00 0.00 -1.51", "S -1.61 2.80 1.50", "S -1.66 2.84 -1.54", "Mo 0.00 3.77 -0.02", "S 1.61 2.80 1.50", "S 1.66 2.84 -1.54", "Mo -1.64 -4.75 0.00", "S 0.00 -5.71 1.53", "S 0.00 -5.72 -1.51", "Mo -3.27 -1.89 -0.02", "S -1.62 -2.80 1.50", "S -1.62 -2.86 -1.54", "Mo 1.64 -4.75 0.00", "Mo 0.00 -1.89 -0.04", "S 1.62 -2.80 1.50", "S 1.62 -2.86 -1.54", "S -3.23 0.00 1.50", "S -3.29 0.02 -1.54"], "landing_from_above": ["Pd 0.00 0.00 1.77", "Mo 3.28 -1.89 -0.01", "Mo 1.68 0.97 -0.04", "S 3.26 0.00 1.50", "S 3.31 0.01 -1.55", "Mo 4.95 0.95 0.00", "Mo -1.68 0.97 -0.04", "S 0.00 0.00 -1.48", "S -1.63 2.82 1.50", "S -1.66 2.86 -1.55", "Mo 0.00 3.79 -0.02", "S 1.63 2.82 1.50", "S 1.66 2.86 -1.55", "Mo -1.65 -4.76 0.00", "S 0.00 -5.71 1.52", "S 0.00 -5.72 -1.51", "Mo -3.28 -1.89 -0.02", "S -1.63 -2.82 1.50", "S -1.65 -2.87 -1.55", "Mo 1.65 -4.76 0.00", "Mo 0.00 -1.94 -0.04", "S 1.63 -2.82 1.50", "S 1.65 -2.87 -1.55", "S -3.26 0.00 1.50", "S -3.31 0.01 -1.55"], "landing_from_below": ["Pd 0.00 -1.98 -2.81", "Mo 3.31 -1.87 -0.03", "Mo 1.65 0.96 -0.04", "S 3.24 0.00 1.50", "S 3.31 0.03 -1.54", "Mo 4.95 0.96 0.01", "Mo -1.65 0.96 -0.04", "S 0.00 0.07 -1.54", "S -1.62 2.80 1.50", "S -1.68 2.85 -1.54", "Mo 0.00 3.77 -0.02", "S 1.62 2.80 1.50", "S 1.68 2.85 -1.54", "Mo -1.66 -4.77 -0.02", "S 0.00 -5.70 1.51", "S 0.00 -5.72 -1.52", "Mo -3.31 -1.87 -0.03", "S -1.60 -2.78 1.43", "S -1.76 -2.92 -1.62", "Mo 1.66 -4.77 -0.02", "Mo 0.00 -1.91 -0.13", "S 1.60 -2.78 1.43", "S 1.76 -2.92 -1.62", "S -3.24 0.00 1.50", "S -3.31 0.03 -1.54"], "top_of_the_path": ["Pd 0.03 -1.55 -1.58", "Mo 3.43 -1.94 -0.03", "Mo 1.69 1.20 -0.28", "S 3.15 0.05 1.38", "S 3.35 -0.02 -1.61", "Mo 4.92 0.95 -0.03", "Mo -1.70 1.20 -0.27", "S -0.01 0.66 -1.86", "S -1.60 2.90 1.42", "S -1.72 3.12 -1.65", "Mo 0.00 3.93 -0.07", "S 1.60 2.89 1.42", "S 1.71 3.12 -1.65", "Mo -2.02 -4.90 0.06", "S 0.00 -5.58 1.53", "S 0.00 -5.52 -1.39", "Mo -3.43 -1.94 -0.02", "S -1.83 -2.96 1.54", "S -1.92 -3.03 -1.57", "Mo 2.02 -4.91 0.06", "Mo 0.00 -3.39 0.03", "S 1.83 -2.96 1.54", "S 1.93 -3.04 -1.58", "S -3.15 0.06 1.39", "S -3.34 -0.02 -1.61"]}, "run_times": ["relaxation with r²SCAN+rVV10 in our DFT code (3 atoms): 6 s on 8 vCPUs (AMD EPYC).", "starting structures, relaxed by the learned potential PET-MAD-S 1.6 (80 atoms): 50 s on 4 vCPUs (AMD EPYC).", "r²SCAN+rVV10 relaxations in our DFT code, with searches for lower electronic states, 24 runs (80 to 81 atoms): 116 to 1,135 s each on 16 vCPUs (AMD EPYC, Intel Xeon).", "a search for resting places and paths, by the learned potential PET-MAD-S 1.6 (81 atoms): 847 s on 8 vCPUs (AMD EPYC).", "r²SCAN+rVV10 climbing elastic band in our DFT code, with a search for lower electronic states at its top, 5 runs (81 atoms): 1,590 to 4,565 s each on 16 vCPUs (AMD EPYC, Intel Xeon).", "single points in our DFT code, with searches for lower electronic states, by r²SCAN+rVV10, rev-vdW-DF2, RPBE, 5 runs (1 to 81 atoms): 143 to 1,323 s each on 16 vCPUs (AMD EPYC).", "HSE06+rVV10 single point in our DFT code, started from r²SCAN+rVV10's, with searches for lower electronic states, 3 runs (81 atoms): 47 to 76 s each on one H100.", "single points in our DFT code, with searches for lower electronic states, by r²SCAN+rVV10 (80 atoms): 365 s on 16 vCPUs (Intel Xeon).", "HSE06+rVV10 single point in our DFT code, started from r²SCAN+rVV10's, with searches for lower electronic states, 2 runs (1 to 80 atoms): 25 to 89 s each on one H200.", "r²SCAN+rVV10 relaxation of the solid metal in our DFT code (1 atoms): 8 s on 8 vCPUs (AMD EPYC)."]}